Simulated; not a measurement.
{"material": "amorphous Hf₅₄Si₂₄Sr₁₁Zr₁₁ oxide", "nominal_atomic_percent": {"Hf": 18.69, "O": 65.4, "Si": 8.3, "Sr": 3.81, "Zr": 3.81}, "how_its_cells_were_made": "The learned potential PET-MAD-S 1.6 cooled 6 melts of about 99 atoms (starting temperature 4200 to 4500 K) at 92 to 99 K/ps, with its pressure corrected to DFT's, to 45% of their starting temperature, and then to 300 K in a few ps. VASP, in r²SCAN+rVV10 without spin, then relaxed each glass's atoms and volume at 0 K. Springs kept the hot anions from pairing. So fast a quench leaves more disorder than a real glass has, and the composition may really crystallise or unmix.", "cell": "Number 6 of 6. One cell's values scatter about the glass's.", "atoms_in_the_cell": {"Hf": 18, "O": 64, "Si": 8, "Sr": 4, "Zr": 4}, "structure": {"method": "A learned potential's quench, last relaxed in r²SCAN+rVV10 by our DFT code.", "cubic_cell_side_angstrom": 10.812, "positions_angstrom": {"Hf": [[7.22, 4.92, 9.23], [8.06, 2.0, 6.67], [10.06, 4.47, 6.98], [4.65, 2.09, 6.11], [6.85, 8.5, 9.41], [2.52, 5.52, 6.71], [0.97, 0.02, 1.25], [9.26, 2.09, 10.46], [9.71, 5.33, 1.43], [0.09, 7.86, 5.75], [9.83, 10.47, 7.91], [8.3, 5.75, 4.42], [9.4, 2.66, 3.77], [4.06, 4.06, 9.17], [6.26, 1.14, 9.61], [6.04, 7.35, 2.12], [1.04, 4.79, 9.77], [6.56, 4.15, 1.36]], "O": [[10.1, 2.21, 6.63], [2.37, 10.57, 10.47], [5.39, 5.5, 2.27], [5.93, 2.45, 2.27], [7.39, 2.04, 4.55], [0.69, 3.52, 8.28], [8.6, 1.31, 8.69], [1.04, 8.69, 1.11], [2.71, 3.68, 3.11], [8.85, 3.91, 5.29], [4.16, 5.91, 5.66], [9.7, 7.23, 0.6], [9.73, 6.21, 5.79], [5.52, 3.74, 5.44], [9.55, 8.95, 4.38], [1.73, 7.28, 6.62], [1.16, 0.72, 8.1], [7.39, 7.43, 3.48], [4.63, 2.22, 9.6], [8.92, 1.82, 1.84], [1.08, 4.4, 5.94], [10.21, 3.91, 10.77], [6.1, 8.37, 0.41], [8.67, 9.37, 9.32], [0.68, 2.28, 4.4], [3.27, 7.54, 0.61], [7.85, 6.82, 9.04], [3.35, 3.36, 7.18], [7.74, 0.5, 0.18], [3.21, 9.72, 8.21], [7.28, 3.0, 10.38], [2.71, 5.5, 8.63], [2.99, 10.64, 2.09], [10.25, 5.76, 8.52], [10.62, 0.73, 10.59], [8.15, 4.36, 2.78], [9.37, 9.93, 1.76], [5.89, 10.2, 8.57], [6.82, 6.08, 5.73], [2.87, 1.18, 5.87], [1.14, 5.98, 1.3], [5.05, 1.0, 4.35], [4.65, 8.51, 2.79], [10.74, 3.9, 2.73], [2.6, 3.82, 10.54], [8.26, 3.85, 7.88], [5.15, 0.18, 0.25], [5.27, 7.89, 8.26], [1.28, 1.88, 1.85], [4.88, 9.57, 6.14], [9.41, 0.74, 4.22], [8.36, 0.0, 6.56], [7.88, 5.36, 0.45], [7.04, 0.1, 2.8], [9.73, 8.44, 7.31], [9.73, 6.41, 3.13], [1.1, 7.73, 3.91], [0.36, 10.15, 5.89], [1.11, 6.97, 9.84], [0.56, 9.32, 8.98], [5.61, 4.95, 7.82], [5.49, 4.79, 10.42], [0.65, 10.24, 3.24], [6.14, 1.75, 7.42]], "Si": [[5.56, 5.2, 6.17], [1.69, 7.31, 0.49], [6.32, 1.45, 3.48], [1.29, 2.99, 3.05], [10.41, 10.38, 4.47], [4.72, 9.32, 7.7], [8.26, 0.28, 1.69], [1.87, 10.3, 8.92]], "Sr": [[3.03, 9.96, 4.48], [3.64, 2.09, 1.16], [7.08, 9.36, 5.06], [2.96, 6.04, 3.12]], "Zr": [[9.99, 7.65, 9.27], [1.37, 2.25, 6.61], [10.38, 8.22, 2.52], [4.05, 9.52, 0.91]]}}, "density": {"method": "The volume that VASP's r²SCAN+rVV10 gave after the learned potential's quench.", "known_error": "It was 4% from the measured density (root mean square) in 45 oxide glasses and dense films.", "g_per_cm3": 6.8}, "thermal_conductivity": {"method": "Calculated by the harmonic theory of Allen and Feldman, in r²SCAN+rVV10 without spin, by our plane-wave PAW DFT code. That relaxed the cell's atoms again at its volume, to 0.003 eV/Å, and found its force constants by perturbation theory, at 500 eV and Γ. They were interpolated to 4×4×4 wavevectors, with the long-ranged forces of the Born charges. A mode's diffusivity sums its couplings to the others by the heat flux, and we gave that sum's delta function a Gaussian's standard deviation of 1.2 meV, which is four spacings of the lower half of the modes. The modes have Bose–Einstein statistics, and the structure is frozen at every temperature. Anharmonicity, the long free paths of sound waves, any electrons' heat and a film's interfaces are left out.", "known_error": "It usually reads low, and it failed its check on films. For about 55 bulk oxide glasses at room temperature, it gave a median 0.8 of the measured value, and 0.65 to 1.1 for eight in ten. About a quarter of those were measured as diffusivities, which we multiplied by our own heat capacities. For 19 oxide and nitride films the median was 0.8 too, but that range was 0.5 to 1.6, and it predicted the changes between one laboratory's films no better than assuming none. In–Zn and In–Ga–Zn oxides read 0.45 to 0.75, and no oxide of Hf or Zr could be checked. Other temperatures are nearly unchecked, and the cold values can be much lower still, as Si₃N₄'s was at 100 K.", "at_300_k_w_per_m_k": 0.71, "along_x_y_and_z_at_300_k_w_per_m_k": [0.724, 0.689, 0.718], "by_temperature_w_per_m_k": {"100 K": 0.375, "150 K": 0.502, "200 K": 0.595, "250 K": 0.662, "300 K": 0.71, "400 K": 0.772, "500 K": 0.807, "600 K": 0.828}}, "dielectric_response": {"method": "Perturbation theory in r²SCAN+rVV10 by our DFT code, on a shifted 2×2×2 mesh, with the ions' part from the harmonic modes at Γ. One soft mode can dominate that part in a cell.", "known_error": "These weren't themselves checked against measurements. In 356 oxide cells both constants were a median 2% above those of a method in VASP, whose static constant erred by about 25% against measured oxides. That one was 1.6 to 1.8 times too high for five of nine films with much La or Zr, and only 0.4 to 0.6 of the four highest measured constants, those of Nb₂O₅, SrTa₂O₆, LaLuO₃ and a bismuth borate.", "electronic_dielectric_constant": 3.75, "static_dielectric_constant": 16.3, "mean_born_charges_e": {"Hf": 4.75, "O": -2.24, "Si": 3.41, "Sr": 2.66, "Zr": 4.95}}, "run_times": ["r²SCAN+rVV10 relaxation, perturbation theory with a field and Allen–Feldman sums in our DFT code (98 atoms): 762 s on 16 vCPUs (AMD EPYC)."]}